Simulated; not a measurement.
{"formula": "Au2HfGa", "space_group": "I4/mmm", "property": "orbital make-up of the electronic states", "method": {"name": "r²SCAN, with Löwdin's projections of the states", "program": "our DFT code", "known_error": "In our tests on 61 crystals, our DFT code and VASP agreed within 0.05 eV on a centre and 1 point on a share nine times in ten, but another choice of orbitals often changes a share by 10 to 60% of itself, and typically moves a centre by 0.1 eV, or by 0.3 for an early metal's d and 0.7 for a metal's p."}, "notes": ["Our DFT code projects the states on free atoms' orbitals, made orthogonal by Löwdin's method, and our own script averages over energy, so counts and shares are approximate.", "A shell's centre is the mean energy of the middle 80% of its filled states, over all its element's atoms, and its marks are the means around their 10% and 90% points. Its count includes its share of the bonds, so a formally empty shell has one too.", "Energies are from the Fermi level, and states are counted down to −12 eV, or −17 for Hf 5d, Ga 4s and Ga 4p. A shell may have gaps between its marks, so its centre is a mean and needn't be a level. Weight in a distant band can pull a mark far out, and the centre too.", "Densities of states are of both spins, and are converged to about 5%, except beside narrow peaks and in dips. Those at the Fermi level are averaged over about 0.1 eV, so beside a steep edge they take in its tail.", "The rest of the states lies in shells that aren't named, such as most elements' outer s, or in no orbital, as between the atoms. Most metals' empty p shells aren't projected on, so their neighbours' counts and shares take in part of that weight.", "These states are calculated without spin–orbit coupling, which would split Au 5d and Hf 5d."], "structure": {"cell": {"a": 4.287, "c": 7.776}, "sites": [["Au", "4d", 0, 0.5, 0.25], ["Hf", "2a", 0, 0, 0], ["Ga", "2b", 0, 0, 0.5]], "relaxed_in": "r²SCAN", "starting_structure": "a calculated one from the Alexandria database"}, "values": {"filled_shells": {"Au 5d": {"electrons_per_atom": 9.5, "centre_eV": -5.44, "lower_mark_eV": -6.7, "upper_mark_eV": -3.7}, "Hf 5d": {"electrons_per_atom": 3.1, "centre_eV": -3.24, "lower_mark_eV": -7.1, "upper_mark_eV": -0.4}, "Ga 4s": {"electrons_per_atom": 1.3, "centre_eV": -6.78, "lower_mark_eV": -9.5, "upper_mark_eV": -1.5}, "Ga 4p": {"electrons_per_atom": 2.6, "centre_eV": -3.82, "lower_mark_eV": -7.4, "upper_mark_eV": -0.8}}, "states_at_the_fermi_level_per_eV_per_atom": 0.41, "mean_states_per_eV_per_atom_in_ranges_from_the_fermi_level": {"−1.5 to 0 eV": 0.42, "−0.3 to 0 eV": 0.42, "0 to 0.3 eV": 0.34, "0 to 1.5 eV": 0.44}, "shares_at_the_fermi_level_percent": {"Hf 5d": 45, "Ga 4p": 17, "Au 5d": 12, "Ga 4s": 6, "the rest": 20}, "states_at_the_fermi_level_per_eV_per_atom_of_its_element": {"Au 5d": 0.098, "Hf 5d": 0.74, "Ga 4s": 0.11, "Ga 4p": 0.27}}, "ground_state": {"method": "r²SCAN", "program": "our DFT code", "energy_above_hull_meV_per_atom": 97, "magnetic_order": "none"}, "notes_on_the_results": {"notes": ["Within 1.5 eV of the Fermi level the density of states, per eV and atom and averaged over about 0.1 eV, is highest (0.68) at the upper end of that range. Within 1.5 eV of the Fermi level it is lowest (0.31) at +0.35 eV."]}, "run_times": {"this_property": ["Our DFT code, r²SCAN single point with density of states (4 atoms, 10×10×10 k-mesh, 18×18×18 k-mesh for the density of states): 58 s on 4 vCPUs (Intel Xeon)."]}}